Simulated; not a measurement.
{"formula": "K2TiPoS2", "space_group": "Cmcm", "property": "refractive index and optical absorption", "method": {"name": "r²SCAN+rVV10 by independent particles, moved to HSE06's gap, without excitons, local fields, phonons or spin–orbit coupling", "program": "dft", "known_error": "In our tests on 54 crystals with direct gaps over 1.2 eV, it missed the refractive index measured below the gap by 3% on average, while Abbe numbers were about a quarter too high, and absorption near the edge was often only half the measured."}, "notes": ["If p, d or f levels of Po form a band edge, spin–orbit coupling mixes them, which can brighten a weak or forbidden transition, though not one that parity forbids, and can shrink the spread between polarisations.", "The onsets share the error of HSE06's gap. In our tests on 150 semiconductors to which it gave 1 to 4 eV, HSE06 missed the measured gap by 0.3 eV on average, and was up to about 1 eV too narrow in ionic ones.", "Coordinates of k are in the reciprocal axes of the conventional cell.", "The remaining notes are on the crystal's structure and ground state.", "Nearly all the compounds of Po from which the hull is built are copies of like elements' compounds, so a missing competing phase is likelier than usual.", "The ground state's two gaps alone don't show whether spin–orbit coupling has inverted the bands.", "Without spin–orbit coupling, the gap in r²SCAN+rVV10 of a compound of Pb, Bi or Po can be far wider than the real one, as it is in PbTe and Bi₂Te₃.", "With spin–orbit coupling a gap in r²SCAN+rVV10 is usually too narrow, unless the bands are inverted, so it needn't be nearer the real one than the gap without."], "caution": "Some of these results are doubtful; see the notes after them.", "values": {"refractive_index_at_long_wavelengths": 2.6, "electronic_permittivity": 6.75, "refractive_index_at_589_nm": 3.36, "refractive_index_at_589_nm_by_polarisation": {"along a": 2.6, "along b": 4.52, "along c": 3.02}, "birefringence_at_long_wavelengths": 0.417, "birefringence_at_589_nm": 1.92, "abbe_number": null, "onset_of_direct_absorption_at_1_per_μm_eV": 1.78, "onset_above_band_gap_eV": 0.64, "onset_of_direct_absorption_at_10_per_μm_eV": 2.0, "direct_absorption_at_589_nm_per_μm": 27, "efficiency_of_an_ideal_solar_cell_0.5_μm_thick_by_direct_absorption_percent": 18.5}, "structure": {"cell": {"a": 11.448, "b": 9.256, "c": 6.521}, "sites": [["K", "8g", 0.1726, 0.1927, 0.25], ["Ti", "4c", 0, 0.5676, 0.25], ["Po", "4c", 0, 0.8561, 0.25], ["S", "8e", 0.3578, 0, 0]], "relaxed_in": "r²SCAN+rVV10", "starting_structure": "a guess, made by putting other elements into another crystal's structure, with its cell estimated from like compounds, by learned potentials and a fit to DFT's volumes"}, "ground_state": {"method": "r²SCAN+rVV10", "program": "dft", "energy_above_hull_meV_per_atom": 0, "magnetic_order": "none"}, "notes_on_the_results": {"notes": ["Every transition is moved up by 0.49 eV, which makes the least direct gap 1.14 eV, as in HSE06. That is also its band gap.", "The transition across r²SCAN+rVV10's least direct gap, at the zone-boundary point k = (1, 0, 0), is weak: its Kane energy 2|p|²/m is 0.01 eV, as a mean over polarisations (0.00 along a, 0.00 along b and 0.04 along c). The first transition at that point whose mean Kane energy is 1 eV or more lies 0.87 eV higher.", "Direct absorption that is under 1 per μm, but can still matter in a thick piece, begins at the least direct gap of 1.14 eV.", "Some polarisation reaches 1 per μm at 1.71 eV, and at 1.93 eV all of them do, a spread of 0.23 eV. By axis, it is first reached at 1.71 eV along a, 1.77 eV along b and 1.93 eV along c.", "Up to 8 eV, the mean ε₂, smoothed by 0.1 eV, has 5 peaks, of which the lowest in energy and the most prominent are 6.4 at 2.2 eV, 8.1 at 3.0 eV, 5.3 at 5.2 eV and 5.8 at 6.2 eV.", "Light of 589 nm lies above the direct gap, so the index there is the real part of a complex one, which we haven't tested and which can change fast with the wavelength. The mean index doesn't rise from 656 nm to 486, where it is 3.36 and 3.09, so it has no Abbe number.", "Sunlight (AM1.5G) offers 43.1 mA/cm² above the band gap of 1.14 eV, of which a film 500 nm thick on a mirror, with no reflection at its front, absorbs 24.3. With only the radiative loss of a perfect absorber with that gap, a film's efficiency would be 18.5%.", "Spin–orbit coupling, which is left out, narrows the least direct gap by 0.14 eV, and may move the onsets by as much."]}, "run_times": {"this_property": ["HSE06 single point with band energies (12 atoms, 54 k-points, bands at 4 k-points): 33 s on 16 vCPUs (Intel Xeon).", "HSE06 single point (12 atoms, 54 k-points): 34 s on 16 vCPUs (Intel Xeon).", "r²SCAN+rVV10 single point with independent-particle optics, 2 runs (12 atoms, 90 k-points): 54 s (1 k-point for the optics, 30 empty bands) and 18 min (72 empty bands, k·p interpolation between the k-points) on 4 vCPUs (Intel Xeon).", "Together these used 93 vCPU-minutes."]}}